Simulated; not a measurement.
{"subject": "Segregation of Sn to the coincidence interface of Ru(0001) with Ta-terminated WC-type TaN(0001)", "series": ["Guests at the coincidence interface of Ru(0001) with Ta-terminated WC-type TaN(0001), in which the guest changes", "Sn at the interfaces of Ru (hcp), in which the other material or the faces that meet changes"], "method": "Plane-wave PAW r²SCAN, at a cutoff of 510 eV, with no spin–orbit coupling, zero-point energy or entropy. The periodic cell has 187 sites and one guest for every 1.01 nm² of the interface, 10.8 Å from its images. Its size is fixed, and its second interface, whose atoms are held, is 13.0 Å away across the Ru. The learned potential PET-MAD proposed forms at the interface from 27 starts. r²SCAN relaxed 7 of those forms, mostly the likeliest to be lowest. The perfect crystal, in a cell of 96 sites, was searched likewise. The starts had the guest both on sites and in holes, and an atom that it replaces goes to the perfect crystal. A guest beside a vacancy wasn't tried, and a large one may lie lower there. Nor was it tried on the sites of the TaN or inside that, where it may lie lower. Relaxations ran to 0.015 eV/Å, looser than the program's default, on 4 k-points with a Gaussian smearing of 0.25 eV. Each energy is a single point on 25 k-points, at a smearing of 0.15 eV, with a search for lower electronic states, extrapolated to no smearing. In those the program solves a few k-points and interpolates to the rest, which isn't its default, and the search's trials take a coarser mesh. The other cells' meshes are about as dense. The other methods are such single points on r²SCAN's lowest structures, scaled to their own volume of Ru: PBEsol (480 eV, lengths × 0.9954) and RPBE (480 eV, lengths × 1.0116). Neighbours are an element's atoms up to 1.25 times as far as its nearest. A segregation energy is a form's energy less that of the guest's lowest form in the perfect crystal, so a negative one means that the interface binds it. Whether the guest would dissolve or precipitate isn't tested.", "known_errors": "In our tests on 6 cases at interfaces, twice the area moved the lowest segregation energy by 0.04 eV on average (8% of the mean size, and at most 0.11 eV), and the change in the work of separation by 0.07 eV on average (8% of the mean size, and at most 0.18 eV). Harder searches on other potentials found a form over 0.05 eV lower, in the bulk or at the interface, in none of 20 random cases, and on the faces in 4 of 20. None of those tests had a compound wire or SiO2. ", "lab_check": "Too few measurements could be compared to pass or fail our segregation energies at interfaces. Against the only one, a loosely measured enthalpy at Al's interface with Al₂O₃, r²SCAN bound the guest too weakly, by 57% of the measured size.", "clean_interface": {"method": "r²SCAN", "surface_cells_of_wire_and_partner": [16, 13], "angle_between_their_shortest_lattice_vectors_deg": 13.9, "wire_strain_percent": 0, "partner_principal_strains_percent": [2.2, 2.2], "wire_thickness_A": 13.0, "partner_thickness_A": 10.9, "wire_atoms_in_a_full_layer": 16, "wire_atoms_added_at_the_interface": 0, "wires_outer_layers": [{"atoms": 16, "spacing_from_the_partners_first_layer_A": 2.29}], "pairs_across_the_interface": {"Ru-N": {"shortest_A": 3.73}, "Ru-Ta": {"shortest_A": 2.5, "within_3.79_A": {"pairs_per_nm2": 53.3, "mean_A": 3.03}}}, "work_of_separation_J_m2": 5.61, "work_of_parting_one_layer_within_the_wire_J_m2": 4.87, "found_by": "learned potentials' searches over translations and the number of the wire's atoms, with the lowest forms relaxed in r²SCAN. The orientation and termination were chosen, and the interface was kept sharp."}, "in_the_perfect_crystal": [{"form": "in place of Ru", "r²SCAN": {"site_without_the_guest": {"neighbours": "12 Ru at a mean 2.67 Å", "Voronoi_volume_A3": 13.5}, "guest_to_neighbours_A": {"Ru": [2.72, 2.72, 2.72, 2.72, 2.72, 2.72, 2.76, 2.76, 2.76, 2.76, 2.76, 2.77]}, "guest_Voronoi_volume_A3": 14.5, "largest_move_of_the_host_A": 0.08, "guest_Bader_charge_e": 0.64}}], "at_the_interface": [{"form": "in place of Ru, 1.1 Å from the plane (the roomiest site)", "such_places_per_nm2": 2.96, "r²SCAN": {"site_without_the_guest": {"neighbours": "3 Ta at a mean 2.90 Å and 9 Ru at a mean 2.70 Å", "Voronoi_volume_A3": 14.5}, "guest_to_neighbours_A": {"Ru": [2.65, 2.7, 2.72, 2.76, 2.77, 2.79, 2.82, 2.82, 2.84], "Ta": [2.74, 2.92, 3.26]}, "guest_Voronoi_volume_A3": 15.6, "largest_move_of_the_host_A": 0.11, "guest_Bader_charge_e": 0.28, "segregation_energy_eV": -0.46}}, {"form": "in place of Ru, 3.3 Å from the plane", "such_places_per_nm2": 2.96, "r²SCAN": {"site_without_the_guest": {"neighbours": "12 Ru at a mean 2.67 Å", "Voronoi_volume_A3": 13.5}, "guest_to_neighbours_A": {"Ru": [2.7, 2.71, 2.73, 2.74, 2.75, 2.75, 2.75, 2.76, 2.76, 2.77, 2.8, 2.81]}, "guest_Voronoi_volume_A3": 14.7, "largest_move_of_the_host_A": 0.19, "guest_Bader_charge_e": 0.63, "segregation_energy_eV": -0.45}}, {"form": "in place of Ru, 1.1 Å from the plane", "such_places_per_nm2": 2.96, "r²SCAN": {"site_without_the_guest": {"neighbours": "3 Ta at a mean 2.89 Å and 9 Ru at a mean 2.70 Å", "Voronoi_volume_A3": 14.5}, "guest_to_neighbours_A": {"Ru": [2.66, 2.71, 2.71, 2.73, 2.75, 2.78, 2.81, 2.84, 2.94], "Ta": [2.75, 2.94, 3.19]}, "guest_Voronoi_volume_A3": 15.6, "largest_move_of_the_host_A": 0.19, "guest_Bader_charge_e": 0.27, "segregation_energy_eV": -0.42}}, {"form": "in place of Ru, 3.3 Å from the plane", "such_places_per_nm2": 2.96, "r²SCAN": {"site_without_the_guest": {"neighbours": "12 Ru at a mean 2.68 Å", "Voronoi_volume_A3": 13.6}, "guest_to_neighbours_A": {"Ru": [2.68, 2.72, 2.72, 2.74, 2.75, 2.77, 2.77, 2.78, 2.78, 2.79, 2.81, 2.81]}, "guest_Voronoi_volume_A3": 14.9, "largest_move_of_the_host_A": 0.19, "guest_Bader_charge_e": 0.63, "segregation_energy_eV": -0.42}}, {"form": "in place of Ru, 1.1 Å from the plane", "such_places_per_nm2": 2.96, "r²SCAN": {"site_without_the_guest": {"neighbours": "9 Ru at a mean 2.68 Å and 3 Ta at a mean 2.88 Å", "Voronoi_volume_A3": 14.3}, "guest_to_neighbours_A": {"Ru": [2.67, 2.69, 2.7, 2.71, 2.74, 2.76, 2.78, 2.82, 2.88], "Ta": [2.84, 2.87, 3.16]}, "guest_Voronoi_volume_A3": 15.4, "largest_move_of_the_host_A": 0.12, "guest_Bader_charge_e": 0.31, "segregation_energy_eV": -0.3}}, {"form": "in place of Ru, 1.2 Å from the plane", "such_places_per_nm2": 2.96, "r²SCAN": {"site_without_the_guest": {"neighbours": "2 Ta at a mean 2.83 Å and 9 Ru at a mean 2.68 Å", "Voronoi_volume_A3": 14.3}, "guest_to_neighbours_A": {"Ru": [2.62, 2.65, 2.68, 2.69, 2.74, 2.76, 2.85, 2.86, 2.86], "Ta": [2.71, 3.16, 3.21]}, "guest_Voronoi_volume_A3": 15.5, "largest_move_of_the_host_A": 0.13, "guest_Bader_charge_e": 0.33, "segregation_energy_eV": -0.21}}, {"form": "in place of Ru, 3.4 Å from the plane (the tightest site)", "such_places_per_nm2": 0.99, "r²SCAN": {"site_without_the_guest": {"neighbours": "12 Ru at a mean 2.66 Å", "Voronoi_volume_A3": 13.2}, "guest_to_neighbours_A": {"Ru": [2.65, 2.65, 2.65, 2.68, 2.68, 2.69, 2.73, 2.73, 2.74, 2.8, 2.8, 2.8]}, "guest_Voronoi_volume_A3": 14.2, "largest_move_of_the_host_A": 0.1, "guest_Bader_charge_e": 0.68, "segregation_energy_eV": 0.27}}], "lowest_form": {"segregation_energy_eV": {"r²SCAN": -0.46, "PBEsol": -0.51, "RPBE": -0.42}, "agreement": "The methods agree on the sign. In r²SCAN, PBEsol and RPBE the interface binds the guest. They span 0.09 eV, or 18% of the largest."}, "cohesion": {"method": "The cell is parted between its two materials by 13 Å of vacuum, with a dipole correction, and relaxed. The change in the work of separation is the guest's energy on the faces less that in its lowest form at the interface (Rice and Wang's measure), so a positive one strengthens it and a negative one embrittles it. This is ideal brittle parting, with no plasticity, and it matters only as far as the guest gathers there. r²SCAN relaxed 3 of the potential's forms on the faces. The two materials stay joined at the cell's second interface.", "lab_check": "This sort missed its lab check, of the sign of a guest's effect on adhesion. With the guest in the lowest form that counted on either face, r²SCAN (in some cases r²SCAN+rVV10) had the right sign in 12 of 13 cases where it lowers a measured adhesion, and in 6 of 11 where it raises one (3 of 11 before we found values on oxides' faces unsound, and stopped counting them). With the guest kept on the wire's face those were 9 of 13 and 9 of 11. Most of the measurements are loose, and a bare face can be far more reactive than a real one.", "doubts": ["Some of these results are doubtful; see the notes after them."], "with_the_guest_on_the_face_of_the_wire": {"form": "in place of Ru, 0.5 Å beyond the outermost plane of the face of Ru", "r²SCAN": {"site_without_the_guest": {"neighbours": "9 Ru at a mean 2.66 Å"}, "guest_off_that_site_A": 0.45, "guest_to_neighbours_A": {"Ru": [2.82, 2.82, 2.82, 2.82, 2.82, 2.82, 2.96, 2.97, 2.97]}, "largest_move_of_the_host_A": 0.09, "guest_Bader_charge_e": 0.36, "change_in_work_function_eV": -0.05, "segregation_energy_eV": -2.54}, "change_in_work_of_separation_eV_per_guest": {"r²SCAN": -2.08, "PBEsol": -2.07, "RPBE": -1.95}}, "with_the_guest_on_the_face_of_the_other_material": {"form": "added, 2.3 Å beyond the outermost plane of the face of TaN", "r²SCAN": {"guest_to_neighbours_A": {"Ta": [2.91, 2.91, 2.91]}, "largest_move_of_the_host_A": 0.04, "guest_Bader_charge_e": -0.33, "change_in_work_function_eV": -0.08}}, "notes_on_the_results": {"doubts": ["In r²SCAN, on the faces, the cell without the guest is magnetic, which may be an artefact.", "The clean Ru parts more easily within itself, so this isn't where the joint would break, and its own atoms may also gain by staying on the other face."]}}, "structure": {"about": "The lowest form at the interface, relaxed in r²SCAN, in Å, from the guest outwards. The interface is normal to z.", "cell": [[10.817, 0.0, 0.0], [-5.409, 9.368, 0.0], [-5.409, 3.123, 23.869]], "atoms": "Sn 0.00 0.00 0.00; Ru 1.34 -0.68 -2.19; Ru 1.33 -2.35 0.09; Ru -1.43 -0.73 -2.19; Ta 0.02 1.33 2.40; Ru -0.04 1.68 -2.19; Ru -1.42 2.38 0.07; Ru -2.79 -0.03 -0.06; Ru 1.32 2.49 0.10; Ru 2.81 0.20 0.12; Ru -1.50 -2.41 0.06; Ta -0.80 -1.55 2.35; Ta 2.07 -0.94 2.33; Ru -0.08 -3.01 -2.08; Ru 2.63 1.69 -2.10; Ta -2.92 0.65 2.33; Ru -2.74 1.63 -2.13; N 0.45 -0.41 3.83; Ta 2.89 1.94 2.35; Ru -0.07 0.10 -4.24; Ru 3.94 -2.16 -0.01; N -1.64 1.76 3.81; Ru 2.62 -3.01 -2.10; Ru 3.98 -0.63 -2.14; Ru -0.02 -4.58 0.05; Ta 1.26 -3.79 2.34; Ta -2.05 3.46 2.32; N -2.47 -1.12 3.78; Ru -2.82 -3.03 -2.15; Ru 1.25 4.00 -2.12; Ru -4.03 2.43 0.01; N 1.27 2.45 3.83; Ru -1.43 3.97 -2.11; Ru -4.13 -0.68 -2.20; Ta 0.91 4.11 2.34; Ta -3.62 -2.38 2.32; Ru 1.28 -2.24 -4.24; Ru 2.65 0.13 -4.25; Ru -1.44 -2.26 -4.26; N -0.39 -3.30 3.78; N 3.33 0.27 3.81; Ru 1.29 2.46 -4.26; Ru -2.77 0.10 -4.27; Ru -1.43 2.44 -4.24; N 2.53 -2.61 3.78; Ru 2.61 -4.58 0.05; Ta 0.02 1.25 5.22; Ru -5.39 0.18 -0.10; Ta 4.93 -0.28 2.32; Ta -0.81 -1.62 5.21; Ta 2.11 -0.92 5.21; Ta 4.24 -3.12 2.31; Ta -2.90 0.54 5.20; N -0.79 4.60 3.81; N -4.59 1.00 3.77; Ru -5.47 1.70 -2.14; Ru -4.12 4.00 -2.10; Ta -5.05 2.66 2.32; Ru -0.08 -4.58 -4.21; Ru 3.98 -2.22 -4.25; Ta 2.93 1.96 5.21; Ru 3.98 2.46 -4.22; Ru -4.12 2.44 -4.23; N -3.28 -4.05 3.80; Ru 5.29 -3.03 -2.15; Ru 1.29 -0.66 -6.39; Ta -2.06 3.41 5.20; Ta 1.27 -3.80 5.20; N -3.74 3.89 3.78; Ru -1.42 -0.67 -6.40; Ru -0.07 1.66 -6.40; N 0.44 -0.43 6.64; Ta 0.86 4.13 5.21; Ru 2.63 -4.58 -4.22; Ta -3.71 -2.35 5.20; Ru 5.33 0.12 -4.26; N 5.46 -1.90 3.77; Ru 6.59 -2.21 -0.10; Ru 5.26 -4.58 0.04; Ru -0.07 -3.01 -6.35; N -1.65 1.73 6.64; Ru 2.63 1.68 -6.39; Ru -2.79 1.66 -6.40; N -2.47 -1.15 6.64; N 1.27 2.45 6.64; Ru -6.79 2.53 0.05; Ta 4.19 -3.08 5.20; N -0.39 -3.31 6.64; N 3.36 0.28 6.64; Ru 2.64 -3.03 -6.36; N 2.53 -2.60 6.64; Ru 3.99 -0.67 -6.41; Ta -4.98 2.69 5.20; Ta -5.80 -0.20 5.20; N -4.56 1.01 6.64; N -0.81 4.61 6.63; Ta 0.02 1.25 8.06; Ru 5.32 -4.59 -4.24; Ru 6.67 -2.25 -4.26; Ru -6.86 4.03 -2.10; Ta -0.81 -1.62 8.07; N -6.66 3.16 3.81; Ta 2.11 -0.92 8.07; Ru 1.26 -5.36 -6.35; Ru 5.32 1.67 -6.39; Ru -0.04 0.10 -8.50; N -3.73 3.89 6.64; Ta -2.90 0.53 8.08; N 5.44 -1.88 6.64; Ta 2.94 1.96 8.06; Ru 1.31 -2.22 -8.44; Ta -7.03 4.82 2.32; Ru 5.33 -3.03 -6.41; Ru -1.42 -2.22 -8.49; Ru 2.65 0.13 -8.50; Ru -1.42 2.42 -8.50; Ru 1.27 2.45 -8.53; Ru -2.78 0.11 -8.54; Ta -2.06 3.41 8.07; Ta 0.86 4.13 8.06; Ru 7.91 -4.53 0.05; Ta -3.71 -2.35 8.08; Ru 3.98 -5.38 -6.38; Ru 6.68 -0.67 -6.42; N 0.45 -0.41 9.46; Ru -0.11 -4.55 -8.44; Ta 4.19 -3.08 8.07; Ru 3.99 -2.25 -8.50; Ru 3.96 2.49 -8.51; N -1.64 1.75 9.46; Ru -4.16 2.45 -8.49; N 1.27 2.45 9.44; Ta -4.98 2.69 8.07; N -2.46 -1.12 9.50; N -6.63 3.17 6.64; Ta -5.80 -0.20 8.08; Ru 2.62 -4.62 -8.44; Ta -7.05 4.86 5.20; N 3.33 0.28 9.46; N -0.38 -3.30 9.49; Ru 5.33 0.11 -8.54; Ru 8.02 -4.58 -4.23; N 2.53 -2.61 9.49; N -0.79 4.59 9.46; N -4.58 1.00 9.50; Ta -4.14 5.57 8.08; Ru 6.67 -5.36 -6.40; Ru 8.03 -3.01 -6.41; Ru 1.41 -0.70 -10.65; Ru -1.41 -0.65 -10.66; Ru -0.04 1.64 -10.69; Ru -0.01 -2.94 -10.51; N -3.74 3.89 9.49; Ta 0.03 1.30 10.91; Ru 5.30 -4.61 -8.52; N -5.36 -1.90 9.50; Ru 6.68 -2.24 -8.54; Ta -0.79 -1.55 10.95; Ru 2.63 1.71 -10.69; Ru -2.90 1.67 -10.66; Ta 2.07 -0.93 10.95; Ru 2.66 -3.12 -10.51; Ta -2.91 0.64 10.95; Ru 4.03 -0.77 -10.66; Ta -2.05 3.45 10.95; Ta 0.90 4.10 10.91; Ta -7.04 4.86 8.07; Ta -3.61 -2.40 10.95; Ru 1.17 -5.33 -10.51; N -6.66 3.16 9.46; Ru 5.30 1.68 -10.66; Ta 4.24 -3.13 10.95; N -8.71 5.34 6.63; Ru 5.34 -3.05 -10.66; Ta -5.05 2.67 10.95; Ta -5.89 -0.27 10.95; Ru 9.37 -5.35 -6.38; Ru 8.00 -4.57 -8.50; Ru 3.88 -5.46 -10.65; Ru 6.68 -0.67 -10.67; Ta -4.14 5.57 10.95; Ta -7.93 1.94 10.91; Ru 6.64 -5.38 -10.69; Ru 8.09 -2.92 -10.66; Ta -7.02 4.83 10.95; N -8.69 5.32 9.46; Ru 9.35 -5.23 -10.65"}, "run_times": ["relaxations with the learned potential PET-MAD, which propose the guest's sites, 3 runs (96 to 187 atoms): 149 to 279 s each on 16 vCPUs (AMD EPYC, Intel Xeon).", "r²SCAN relaxation, 4 runs (96 to 97 atoms): 80 to 1,051 s each on 8 vCPUs (AMD EPYC, Intel Xeon).", "r²SCAN single point, with a search for lower electronic states, in the DFT code, 2 runs (96 atoms): 664 to 1,417 s each on 8 vCPUs (AMD EPYC, Intel Xeon).", "PBEsol stresses of the perfect crystal, for its lattice, in the DFT code (2 atoms): 13 s on 16 vCPUs (AMD EPYC).", "PBEsol single point, with a search for lower electronic states, in the DFT code, 2 runs (96 atoms): 488 to 578 s each on 8 vCPUs (AMD EPYC).", "RPBE stresses of the perfect crystal, for its lattice, in the DFT code (2 atoms): 13 s on 16 vCPUs (AMD EPYC).", "RPBE single point, with a search for lower electronic states, in the DFT code, 2 runs (96 atoms): 502 to 588 s each on 8 vCPUs (AMD EPYC).", "r²SCAN relaxation, 11 runs (187 to 188 atoms): 369 to 1,330 s each on 16 vCPUs (AMD EPYC, Intel Xeon, Intel Xeon 6975P-C).", "r²SCAN single point, with a search for lower electronic states, in the DFT code, 8 runs (187 atoms): 2,051 to 5,872 s each on 16 vCPUs (AMD EPYC, Intel Xeon).", "PBEsol single point, with a search for lower electronic states, in the DFT code, 3 runs (187 to 188 atoms): 46 to 84 s each on one H100.", "PBEsol single point, with a search for lower electronic states, in the DFT code, 2 runs (187 atoms): 41 to 51 s each on one H200.", "RPBE single point, with a search for lower electronic states, in the DFT code, 3 runs (187 to 188 atoms): 49 to 91 s each on one H100.", "RPBE single point, with a search for lower electronic states, in the DFT code, 2 runs (187 atoms): 46 to 58 s each on one H200.", "r²SCAN relaxation (187 atoms): 22 s on one H200.", "r²SCAN relaxation, 2 runs (187 atoms): 31 to 35 s each on one H100.", "r²SCAN single point, with a search for lower electronic states, in the DFT code (187 atoms): 308 s on one H200.", "r²SCAN single point, with a search for lower electronic states, in the DFT code, 2 runs (187 to 188 atoms): 126 to 156 s each on one H100."]}